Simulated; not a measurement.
{"formula": "YScCr2B8", "space_group": "Pmc2_1", "property": "electric field gradients and quadrupole couplings", "method": {"name": "r²SCAN", "program": "dft", "known_error": "In our tests on 74 crystals, none a known magnet or with a U, 83 quadrupole couplings lay typically 10% from the measured ones, but small ones can be far off, and in four salts with nearly degenerate d orbitals Fe's Mössbauer splittings were mostly 1.6 to 3 times too large."}, "notes": ["The gradients are for atoms at rest. Vzz is the tensor's principal value of largest size. A coupling is the size of eQVzz/h, for the isotope's tabulated quadrupole moment Q (Stone, IAEA, INDC(NDS)-0833, 2021). A site's number counts its element's sites in the structure's order.", "The gradients are those of the magnetic state, whose order, uneven filling of the orbitals or slight distortion can give a site a gradient or an asymmetry that the structure's symmetry forbids. Where it makes a site's atoms differ, the largest is given. An NQR line leaves out the hyperfine field of that order, which would split it.", "The remaining notes are on the crystal's structure and ground state.", "r²SCAN puts the magnetic metals Cr, Fe and Co too low in energy beside many of their compounds, so one that has been made can seem unstable, most of all where that element is among its competing phases.", "r²SCAN can give a metal moments that are too large, or that the real one lacks, and can choose the wrong order."], "caution": "Some of these results are doubtful; see the notes after them.", "structure": {"cell": {"a": 3.388, "b": 5.876, "c": 11.355}, "sites": [["Y", "2a", 0, 0.1244, 0], ["Sc", "2a", 0, 0.3744, 0.302], ["Cr", "2a", 0, 0.1241, 0.7347], ["Cr", "2a", 0, 0.379, 0.5686], ["B", "2b", 0.5, 0.0382, 0.3356], ["B", "2b", 0.5, 0.1143, 0.1847], ["B", "2b", 0.5, 0.1398, 0.6052], ["B", "2b", 0.5, 0.2292, 0.4577], ["B", "2b", 0.5, 0.2771, 0.8431], ["B", "2b", 0.5, 0.3683, 0.7001], ["B", "2b", 0.5, 0.3851, 0.1208], ["B", "2b", 0.5, 0.4671, 0.965]], "relaxed_in": "r²SCAN", "starting_structure": "a calculated one from the Open Quantum Materials Database"}, "values": {"sites": {"Y": {"Vzz_1e21_V_per_m2": -3.19, "asymmetry": 0.62}, "Sc": {"Vzz_1e21_V_per_m2": -1.32, "asymmetry": 0.54, "isotope": "45Sc", "quadrupole_coupling_size_MHz": 7.02, "highest_NQR_line_MHz": 1.46}, "Cr1": {"Vzz_1e21_V_per_m2": 1.98, "asymmetry": 0.98, "isotope": "53Cr", "quadrupole_coupling_size_MHz": 7.19, "highest_NQR_line_MHz": 4.13}, "Cr2": {"Vzz_1e21_V_per_m2": -2.32, "asymmetry": 0.7, "isotope": "53Cr", "quadrupole_coupling_size_MHz": 8.41, "highest_NQR_line_MHz": 4.53}, "B1": {"Vzz_1e21_V_per_m2": -0.59, "asymmetry": 0.34, "Vzz_axis": "towards a neighbouring B", "isotope": "11B", "quadrupole_coupling_size_MHz": 0.584, "highest_NQR_line_MHz": 0.297}, "B2": {"Vzz_1e21_V_per_m2": -0.69, "asymmetry": 0.94, "Vzz_axis": "towards a neighbouring B", "isotope": "11B", "quadrupole_coupling_size_MHz": 0.674, "highest_NQR_line_MHz": 0.383}, "B3": {"Vzz_1e21_V_per_m2": 0.35, "asymmetry": 0.68, "Vzz_axis": "along a", "isotope": "11B", "quadrupole_coupling_size_MHz": 0.348, "highest_NQR_line_MHz": 0.187}, "B4": {"Vzz_1e21_V_per_m2": 0.6, "asymmetry": 0.99, "isotope": "11B", "quadrupole_coupling_size_MHz": 0.593, "highest_NQR_line_MHz": 0.341}, "B5": {"Vzz_1e21_V_per_m2": -0.79, "asymmetry": 0.41, "Vzz_axis": "at 31° to its shortest bond (to B)", "isotope": "11B", "quadrupole_coupling_size_MHz": 0.777, "highest_NQR_line_MHz": 0.399}, "B6": {"Vzz_1e21_V_per_m2": 0.62, "asymmetry": 0.85, "Vzz_axis": "along a", "isotope": "11B", "quadrupole_coupling_size_MHz": 0.61, "highest_NQR_line_MHz": 0.34}, "B7": {"Vzz_1e21_V_per_m2": -0.79, "asymmetry": 0.51, "Vzz_axis": "along b", "isotope": "11B", "quadrupole_coupling_size_MHz": 0.78, "highest_NQR_line_MHz": 0.406}, "B8": {"Vzz_1e21_V_per_m2": -0.62, "asymmetry": 0.34, "Vzz_axis": "towards a neighbouring B", "isotope": "11B", "quadrupole_coupling_size_MHz": 0.61, "highest_NQR_line_MHz": 0.311}}}, "ground_state": {"method": "r²SCAN", "program": "dft", "energy_above_hull_meV_per_atom": 10, "magnetic_order": "ferrimagnetic"}, "notes_on_the_results": {"notes": ["By Löwdin's projections, B2's p orbital along the axis of Vzz holds 0.90 electrons, and the two across it 0.86 each on average; B5's p orbital along the axis of Vzz holds 0.90 electrons, and the two across it 0.86 each on average; B7's p orbital along the axis of Vzz holds 0.90 electrons, and the two across it 0.86 each on average. These counts move charge from anions to cations, so they compare only between sites with like neighbours, and to about 0.03 electron. In our tests an imbalance of under 0.2 electron followed the gradient poorly.", "At Y, Sc, Cr1 and Cr2, a coarser mesh of k-points may change the gradient by up to a quarter, or by 0.04 × 10²¹ V/m² where it is small.", "Where the asymmetry is near 1, Vzz's sign and axis say little.", "The remaining notes are on the crystal's structure and ground state.", "Its opposed Cr moments are equal, as in an antiferromagnet, and it counts as ferrimagnetic only because no symmetry relates their sites."]}, "run_times": {"this_property": ["r²SCAN single point with electric field gradients, 2 runs (24 atoms, spin-polarised): 68 s (360 k-points) and 2.6 min (832 k-points) on 16 vCPUs (AMD EPYC).", "r²SCAN single point (24 atoms, 360 k-points, spin-polarised): 62 s on 16 vCPUs (AMD EPYC).", "Together these used 77 vCPU-minutes."]}}